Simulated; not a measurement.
{"formula": "CuNbO3", "space_group": "P2_1/c", "property": "relaxed structure and formation energy", "method": {"name": "r²SCAN", "program": "dft", "known_error": "On oxides and halides in our tests, it missed measured formation enthalpies by 0.07 eV per atom and volumes by 1% on average. Its competing phases and elements may have used one too. Put on one zero, their energies agreed within 0.13 meV per atom in nine of ten, but about one magnetic run in fifty ended in another state."}, "notes": ["The hull is built from a list of measured and predicted phases of these elements, in the same method. Most of those were relaxed by a learned potential and then loosely by DFT, which in a few left the potential's cell as it was.", "In our tests the cohesive energies of 22 transition metals missed by 0.4 eV per atom on average, and a compound carries its elements' errors in proportion.", "A label such as O1 counts that element's sites, in the structure's order.", "The formation energy is relative to fcc Cu, bcc Nb and O₂ molecules.", "A real form can lie above another if it is made at high pressure or temperature. DFT can also misrank two forms, as r²SCAN puts rutile above anatase, and hcp Co above bcc.", "r²SCAN binds monovalent Cu in oxides too weakly against divalent Cu and the metal, by about 0.1 eV for each Cu atom in our test against measurement. So it makes Cu₂O unstable against CuO and Cu, though the real one is stable.", "r²SCAN puts Cu's and Ag's filled d levels too high, so such a compound's gap is typically 0.8 to 1.5 eV too narrow, and can close."], "values": {"formation_energy_eV_per_atom": -2.103, "energy_above_hull_meV_per_atom": 73, "cohesive_energy_eV_per_atom": 5.87, "band_gap_eV": 0.83, "gap_is_direct": false, "least_direct_gap_eV": 0.97, "density_g_per_cm3": 6.14, "volume_Å3_per_atom": 11.06, "magnetic_order": "none", "dimensions_of_bonding": 3, "is_polar": false, "nearest_neighbours_Å": {"Nb–O": 1.89, "Cu–O": 1.94}, "neighbours": {"Cu": "4 O (3 at 1.94 to 2.00 and 1 at 2.75 Å) [CuO₃ trigonal plane; 3 more O at 2.85 to 2.86 Å]", "Nb": "6 O at 1.89 to 2.19 Å [NbO₆ octahedron, uneven bonds, angles 82 to 101°]", "O1": "2 Nb at 1.93 and 2.10 Å and 2 Cu at 1.94 and 2.75 Å", "O2": "2 Nb at 1.89 and 2.19 Å and 1 Cu at 2.00 Å", "O3": "2 Nb at 1.94 and 2.09 Å and 1 Cu at 1.96 Å"}, "shortest_distances_of_other_pairs_Å": {"Cu–Nb": 2.92, "Cu–Cu": 3.59, "Nb–Nb": 3.81}, "lowest_mixture_of_other_formulas": [{"formula": "Nb2O5", "space_group": "C2/c", "share_of_atoms": 0.7, "formation_energy_eV_per_atom": -2.889, "structure_is_from": "the Materials Project"}, {"formula": "CuO", "space_group": "C2/c", "share_of_atoms": 0.2, "formation_energy_eV_per_atom": -0.771, "structure_is_from": "the Materials Project"}, {"formula": "Cu", "share_of_atoms": 0.1}], "energy_above_that_mixture_meV_per_atom": 73}, "measured": ["The calculation began from the structure of COD 4003574 (doi:10.1021/acs.chemmater.0c00444).", "Measured on CuNbO3 (phase not stated): band gap 2.0 eV (approximate).", "Measured on NbCuO3 (C2/m): band gap 2.0 eV.", "Measured on CuNbO3 (C2/m): band gap 1.89 eV (powder, diffuse reflectance).", "Measured on CuNbO3 (C2/m): smallest direct gap 2.09 eV (powder, diffuse reflectance).", "Measured on NbCuO3 (C2/m): volume 13.54 Å³/atom (diffraction)."], "structure": {"cell": {"a": 5.65, "b": 5.115, "c": 7.685, "beta": 95.35}, "sites": [["Cu", "4e", 0.2403, 0.2303, 0.0025], ["Nb", "4e", 0.2584, 0.732, 0.2815], ["O", "4e", 0.0527, 0.0646, 0.8079], ["O", "4e", 0.247, 0.6215, 0.0056], ["O", "4e", 0.437, 0.0549, 0.1917]], "relaxed_in": "r²SCAN", "before_relaxation": {"source": "a measured one from the Crystallography Open Database", "space_group": "Pc", "cell": {"a": 5.545, "b": 5.21, "c": 7.675, "beta": 94.69}, "sites": [["Cu", "2a", 0, 0.0025, 0], ["Cu", "2a", 0.475, 0.488, 0.009], ["Nb", "2a", 0.506, 0.0122, 0.774], ["Nb", "2a", 0.989, 0.5, 0.235], ["O", "2a", 0.194, 0.2005, 0.1917], ["O", "2a", 0.303, 0.315, 0.8], ["O", "2a", 0.498, 0.113, 0.502], ["O", "2a", 0.699, 0.2954, 0.189], ["O", "2a", 0.805, 0.1857, 0.8024], ["O", "2a", 0.996, 0.3813, 0.502]]}}, "notes_on_the_results": {"notes": ["DFT reaches this structure both by itself and after a learned potential has taken the relaxation's first steps. No distortion of lower symmetry was looked for, except any that an order of spins or orbitals brings, so the crystal may be unstable against one.", "The crystal's relaxation began in space group Pc with 20 atoms in the primitive cell, and ended within 0.03 Å of the higher symmetry of space group P2_1/c.", "Through its 4 O, Cu shares edges with 1 Cu and 1 Nb, and corners with 6 Nb. Through its 6 O, Nb shares an edge with 1 Cu, and corners with 6 Cu and 6 Nb (Nb–O–Nb 141 to 148°).", "Another structure of this formula, a measured one (COD 1530352) in space group C2/m, lies 41 meV per atom below the crystal. That structure has a formation energy of −2.144 eV per atom and 13.7 Å³ per atom, and is listed with 20 atoms in its primitive cell. On its own mesh of k-points, that structure's gap is 1.2 eV in r²SCAN.", "The relaxed crystal is itself among the listed phases, and the Materials Project or the COD lists a sample in that entry's space group, which needn't be the relaxed crystal's.", "No lower state came from starting with parallel or opposed spins.", "The band gap is indirect, from a point near k = (0, 0.48, 0) to Γ. The least direct gap lies at Γ. Here k is in the reciprocal axes of the conventional cell."]}, "run_times": {"relaxation_and_ground_state": ["The learned potential PET-MAD, first guess at the structure, which DFT may not use (20 atoms): 14 s on 4 vCPUs (AMD EPYC).", "r²SCAN single point, 4 runs (20 atoms): from 16 s (60 k-points, light settings) to 31 s (48 k-points, spin-polarised) on 4 vCPUs (AMD EPYC), summing to 1.7 min.", "r²SCAN single point, 2 runs (20 atoms, 192 k-points): 11 to 15 s each on 16 vCPUs (AMD EPYC).", "r²SCAN relaxation, 3 runs (20 atoms): from 13 s (48 k-points, 6 steps) to 25 s (90 k-points, 8 steps) on 16 vCPUs (AMD EPYC), summing to 53 s.", "r²SCAN single point with band energies, 3 runs (20 atoms, 96 k-points): from 9 s (bands at 41 k-points) to 11 s (bands at 180 k-points) on 16 vCPUs (AMD EPYC), summing to 29 s.", "Together these used 36 vCPU-minutes."]}}